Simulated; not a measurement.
{"title": "Self-diffusion of Si in TiSi, by Si vacancies", "series": ["Guests in TiSi, on the Si site"], "method": "Plane-wave PAW DFT in our DFT code, in a neutral periodic cell of the ideal crystal, of fixed size, at 0 K, with no zero-point energy or spin–orbit coupling. The learned potential PET-MAD-S 1.6 proposed starting structures, and gives none of the values. r²SCAN relaxed them with quicker settings: a 2×2×2 k-mesh, a smearing of 0.2 eV, coarser grids, larger cores for a host's late metals, and plane waves that fade out around 390 eV. r²SCAN's energies are single points at those structures, on a 6×6×5 mesh (interpolated from a coarser one) with that cutoff at 390 eV and a search for lower electronic and magnetic states, and are extrapolated from a smearing of 0.1 eV to none. PBEsol, RPBE and optB86b-vdW gave single points on the coarse mesh, with spin only where r²SCAN has moments and with those structures stretched to each one's own lattice, and take r²SCAN's correction for the mesh.", "search": "The potential found 19 forms and tried 77 paths between them. r²SCAN then made 17 relaxations, screened the saddles that could matter by single points, and made 9 climbing-image elastic bands, from bent starts. No saddle's vibrations were calculated. The search allows one vacancy, within 5.0 Å of the guest, and at most one host atom on a wrong site, so it leaves out clusters of vacancies. This is diffusion through the perfect lattice, while in a real film grain boundaries are often much faster.", "definitions": "The guest is one marked atom of the host's. The migration barrier is the highest saddle of the lowest path found on which the guest can travel without end, over the defect's lowest form. The activation energy also has the cost of making the vacancy. A removed host atom goes to a reservoir at either of two limits. Each is where the host meets that pure element (hexagonal close-packed Ti; diamond-cubic Si) or, if that comes first, where the other element's vacancies cost nothing. Each method has its own limits, which are named as in r²SCAN. These are outer bounds, which ignore antisites, the host's other compounds and any that the guest would form. A relaxation volume is by how much the defect would swell the crystal at a fixed shape (which the bulk modulus also assumes), and directions are on the conventional cell's three axes.", "known_errors": "Against measurements, the main method's activation energies with equilibrium vacancies, taken at a pure element's chemical potential or midway between the two and not at these records' narrower limits, were 51% off on average (2.25 eV, and at worst 101% too high, for Mo in MoSi₂) for 10 cases in TiC, ZrC, NbC, NiAl, MoSi₂, TiSi₂, CoSi₂ and TiN, and 9 were too high. That misses our mark for the values. The other functionals erred alike. The cell's size and the search's limits explain a part. The rest, which wasn't tested, is probably that real samples are off stoichiometry, and diffuse by clusters of defects or along boundaries. So diffusion in a real film may be many decades faster. The barrier wasn't checked apart from the other terms. In tests, a final mesh 1.6 times as dense moved 9 barriers by 0.01 eV on average (0.4% of their size, and 0.03 eV at most), and 21 vacancies' formation energies by 0.03 eV on average (1.4% of their size, and 0.13 eV at most). Cells of twice the size moved 14 barriers by 0.09 eV on average (3.0% of their size, and 0.39 eV at most), and 12 vacancies' formation energies by 0.07 eV on average (2.3% of their size, and 0.29 eV at most). VASP in our DFT code's place moved 7 barriers by 0.01 eV on average (0.3% of their size, and 0.02 eV at most), and 4 vacancies' formation energies by 0.01 eV on average (0.3% of their size, and 0.02 eV at most). The search can miss a lower path or form. Of 53 routes that a test searched again, twice as hard and with other potentials, 4 ended with a saddle or a resting form over 0.1 eV lower, and 2 with one that much higher, by up to 23% of the barrier. ", "host": {"name": "TiSi", "structure": "FeB type", "space_group": "Pnma (62)", "r²SCAN lattice constants, Å": [6.507, 3.631, 4.99], "r²SCAN bulk modulus, GPa": 155, "supercell": "96 sites, at least 11.91 Å from their images", "formation energy, eV per atom": {"r²SCAN": -0.81, "PBEsol": -0.85, "RPBE": -0.74, "optB86b-vdW": -0.77}, "r²SCAN mean Bader charges, e": {"Ti": 1.26, "Si": -1.26}, "r²SCAN chemical potentials, in eV from the pure elements'": {"Ti-rich": {"Ti": 0.0, "Si": -1.61}, "Si-rich": {"Ti": -1.61, "Si": 0.0}}}, "values": {"migration barrier, eV": {"r²SCAN": 2.91, "PBEsol": 2.8, "RPBE": 2.64, "optB86b-vdW": 2.7}, "vacancy's formation energy, eV": {"against pure Si": {"r²SCAN": 2.82, "PBEsol": 3.01, "RPBE": 2.55, "optB86b-vdW": 2.8}, "Ti-rich": {"r²SCAN": 1.21, "PBEsol": 1.3, "RPBE": 1.07, "optB86b-vdW": 1.25}, "Si-rich": {"r²SCAN": 2.82, "PBEsol": 3.01, "RPBE": 2.55, "optB86b-vdW": 2.8}}, "activation energy with equilibrium vacancies, eV": {"Ti-rich": {"r²SCAN": 4.12, "PBEsol": 4.09, "RPBE": 3.71, "optB86b-vdW": 3.95}, "Si-rich": {"r²SCAN": 5.73, "PBEsol": 5.8, "RPBE": 5.19, "optB86b-vdW": 5.5}}, "directions": "That barrier is for travel in all three dimensions.", "agreement": "r²SCAN, PBEsol, RPBE and optB86b-vdW put the migration barrier from 2.64 to 2.91 eV, a spread of 9% of r²SCAN's value."}, "rates": {"about": "Each is log₁₀ of a rate in s⁻¹, as ν exp(−E/kT) with that functional's energy. ν is 6.8 THz, the frequency in a sine-shaped well of the limiting hop's r²SCAN height, length and mass. That leaves out the entropy and the number of equivalent hops, which can add two or more decades, and an error of 0.1 eV is 0.75 decades at 400 °C.", "one vacancy's passages over the highest saddle": {"100 °C": {"r²SCAN": -26.5, "PBEsol": -24.9, "RPBE": -22.8, "optB86b-vdW": -23.6}, "400 °C": {"r²SCAN": -9.0, "PBEsol": -8.1, "RPBE": -6.9, "optB86b-vdW": -7.4}, "800 °C": {"r²SCAN": -0.8, "PBEsol": -0.3, "RPBE": 0.4, "optB86b-vdW": 0.1}}}, "the lowest form, in r²SCAN": {"form": "The guest is on a site of Si, 0.02 Å from its centre. Empty site: Si (3.6 Å from the guest).", "guest's nearest atoms' distances, Å": {"Si": [2.37, 2.39], "Ti": [2.56, 2.56, 2.57, 2.58, 2.58, 2.7, 2.73]}, "guest's Bader charge, e": -1.31, "guest's Bader volume, Å³": 19.0, "guest's moment, μB": 0.01, "relaxation volume, Å³": -3.4, "atoms around the guest (x y z from it, Å)": "Si -0.53 1.89 1.33; Si -0.57 -1.83 1.43; Ti -1.42 1.79 -1.15; Ti 1.84 1.78 0.07; Ti 0.86 -0.01 -2.42; Ti 1.82 -1.83 0.07; Ti -1.43 -1.82 -1.14; Ti 0.85 0.00 2.56; Ti -2.37 0.01 1.35; Si -3.24 0.00 -1.06; Si 3.26 -0.02 -1.06"}, "the highest saddle, in r²SCAN": {"on a hop in which": "an atom of Si moves 3.31 Å", "that atom's nearest atoms' distances, Å": {"Ti": [2.28, 2.28, 2.52, 2.71, 2.8]}, "guest's nearest atoms' distances, Å": {"Si": [2.35, 2.39], "Ti": [2.42, 2.49, 2.56, 2.6, 2.6, 2.64, 2.75]}, "guest's Bader charge, e": -1.36, "guest's Bader volume, Å³": 18.6, "guest's moment, μB": 0.0, "relaxation volume, Å³": 4.5, "atoms around the guest (x y z from it, Å)": "Si -0.63 -1.78 1.40; Si -0.59 1.96 1.23; Ti -1.43 1.44 -1.30; Ti 1.77 -1.76 0.03; Ti 1.76 1.86 0.02; Ti 0.80 0.04 -2.47; Ti -1.49 -1.77 -1.19; Ti 0.79 0.07 2.52; Ti -2.43 0.06 1.29; Si 3.18 0.08 -1.11"}, "path": {"about": "Energies here are r²SCAN's with the quicker settings, over form A, which is the lowest with the final ones. These hops can be repeated without end, and each round advances the guest by 1.82 Å along [0 1 0] on average.", "forms": {"A": {"energy, eV": 0.0, "form": "The guest is on a site of Si, 0.02 Å from its centre. Empty site: Si (3.6 Å from the guest)."}, "B": {"energy, eV": 0.0, "form": "The guest is on a site of Si, 0.01 Å from its centre. Empty site: Si (5.0 Å from the guest)."}, "C": {"energy, eV": 0.0, "form": "The guest is on a site of Si, 0.01 Å from its centre. Empty site: Si (4.9 Å from the guest)."}, "D": {"energy, eV": 0.0, "form": "The guest is on a site of Si, 0.05 Å from its centre. Empty site: Si (3.4 Å from the guest)."}, "E": {"energy, eV": 0.0, "form": "The guest is on a site of Si, 0.14 Å from its centre. Empty site: Si (2.3 Å from the guest)."}}, "hops": [{"from": "A", "to": "B", "in which": "an atom of Si moves 3.31 Å", "top, eV": 2.91}, {"from": "B", "to": "C", "in which": "an atom of Si moves 2.12 Å", "top, eV": 0.77}, {"from": "C", "to": "D", "in which": "an atom of Si moves 2.12 Å", "top, eV": 0.77}, {"from": "D", "to": "C", "in which": "an atom of Si moves 2.12 Å", "top, eV": 0.77}, {"from": "C", "to": "B", "in which": "an atom of Si moves 2.12 Å", "top, eV": 0.77}, {"from": "B", "to": "A", "in which": "an atom of Si moves 3.31 Å", "top, eV": 2.91}, {"from": "A", "to": "E", "in which": "an atom of Si moves 2.12 Å", "top, eV": 0.77}, {"from": "E", "to": "E", "in which": "the guest moves 2.12 Å", "top, eV": 0.77}, {"from": "E", "to": "A", "in which": "an atom of Si moves 2.12 Å", "top, eV": 0.77}]}, "run_times": ["r²SCAN relaxation of the perfect supercell, in our DFT code (96 atoms): 67 s on 16 vCPUs (AMD EPYC).", "r²SCAN single points at the full cutoff, on the fine mesh with a search for lower electronic states, and on the coarse mesh, in our DFT code, 7 runs (95 to 96 atoms): 22 to 41 s each on one H100.", "single points in PBEsol, RPBE, optB86b-vdW, in our DFT code, 3 runs (95 to 96 atoms): 13 to 99 s each on one H100.", "relaxations of a reference crystal or molecule in each functional, in our DFT code, 6 runs (2 to 8 atoms): 5 to 53 s each on 8 vCPUs (AMD EPYC).", "a search for forms and paths with the learned potential PET-MAD-S 1.6, which only proposes structures (95 atoms): 709 s on 8 vCPUs (AMD EPYC).", "a stretch of the search for the lowest path, which is many r²SCAN relaxations and elastic bands, in our DFT code (95 atoms): 147 s on one H100.", "a search for single sites' forms with the learned potential PET-MAD-S 1.6, which only proposes structures (95 atoms): 282 s on 4 vCPUs (Intel Xeon).", "r²SCAN relaxations of one site, in our DFT code (95 atoms): 70 s on 8 vCPUs (AMD EPYC)."]}